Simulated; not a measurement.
{"formula": "CrRh8", "space_group": "I4/mmm", "property": "plasma frequency and Fermi velocity", "method": {"name": "r²SCAN", "program": "The DFT code and BoltzTraP2 26.3.1", "known_error": "In our tests on 28 metals, its plasma frequencies missed the measured ones by 13% in the median and were mostly too high, most of all in the magnets Fe and FeSn, at 1.7 and 2.6 times the measured."}, "notes": ["BoltzTraP2 interpolated the bands from 16445 irreducible k-points. The sums over the Fermi surface are at 300 K, without spin–orbit coupling. The plasma frequency is Drude's, unscreened. All electrons are taken to have one mean free path λ, which isn't calculated. Correlations that make electrons heavier are left out.", "These are the figures of the magnetic order that is given, and can change much with that order.", "The remaining notes are on the crystal's structure and ground state.", "r²SCAN puts the magnetic metals Cr, Fe and Co too low in energy beside many of their compounds, so one that has been made can seem unstable, most of all where that element is among its competing phases.", "r²SCAN can give a metal moments that are too large, or that the real one lacks, and can choose the wrong order."], "structure": {"cell": {"a": 8.054, "c": 3.789}, "sites": [["Cr", "2a", 0, 0, 0], ["Rh", "8h", 0.3359, 0.3359, 0], ["Rh", "8i", 0.3311, 0, 0]], "relaxed_in": "r²SCAN", "starting_structure": "a calculated one, made by putting other elements into a structure from the Materials Project or the Crystallography Open Database and relaxing it with the learned potential PET-OMat"}, "values": {"plasma_frequency_eV": 6.89, "rms_fermi_velocity_1e5_m_per_s": 4.75, "resistivity_times_mean_free_path_1e-16_ohm_m2": 5.48, "lowest_plasma_frequency_eV": 6.82, "highest_plasma_frequency_eV": 7.01, "resistivity_times_mean_free_path_along_best_axis_1e-16_ohm_m2": 5.28, "resistivity_times_mean_free_path_along_worst_axis_1e-16_ohm_m2": 5.59, "spin_polarisation_of_current_percent": 40}, "ground_state": {"method": "r²SCAN", "program": "dft", "energy_above_hull_meV_per_atom": 3, "magnetic_order": "ferrimagnetic"}, "notes_on_the_results": {"notes": ["The plasma frequency is 6.82 eV in the ab plane and 7.01 along c, with a root mean square of 6.89.", "The resistivity times λ is 5.59 × 10⁻¹⁶ Ω m² in the ab plane and 5.28 along c, with a harmonic mean of 5.48.", "The mean plasma frequency is 5.77 eV for the majority spin and 3.76 eV for the minority spin, which add in squares. In these sums the two spins have 0.58 and 0.52 states per eV and atom, with root-mean-square velocities of 5.49 and 3.76 × 10⁵ m/s. With one relaxation time, the current's spin polarisation is 40%, in favour of the majority spin."]}, "run_times": {"this_property": ["r²SCAN single point with band energies, 77 runs (9 atoms, 648 k-points, spin-polarised): from 9 s (bands at 78 k-points) to 31 s (bands at 421 k-points) on 16 vCPUs (AMD EPYC), summing to 28 min.", "BoltzTraP2, band interpolation and Boltzmann transport, 5 runs (9 atoms, 33 bands): from 10 s (78 irreducible k-points) to 2.2 min (2,730 irreducible k-points) on 4 vCPUs (AMD EPYC), summing to 3.6 min.", "BoltzTraP2, band interpolation and Boltzmann transport, 2 runs (9 atoms, 33 bands): 5.7 min (7,650 irreducible k-points) and 28 min (16,445 irreducible k-points) on 32 vCPUs.", "Together these used 26 vCPU-hours."]}}